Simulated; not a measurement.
{"formula": "CsAlSiO4", "space_group": "Pna2_1", "property": "refractive index and optical absorption", "method": {"name": "r²SCAN by independent particles, moved to HSE06's gap, without excitons, local fields, phonons or spin–orbit coupling", "program": "dft", "known_error": "In our tests on 54 crystals with direct gaps over 1.2 eV, it missed the refractive index measured below the gap by 3% on average, while Abbe numbers were about a quarter too high, and absorption near the edge was often only half the measured."}, "notes": ["The onsets share the error of HSE06's gap. In our tests on 19 crystals other than halides to which it gave over 6 eV, HSE06 missed the measured gap, mostly an edge of absorption, by 0.65 eV on average, and was usually too narrow.", "The remaining notes are on the crystal's structure and ground state.", "The gap in r²SCAN is typically 20 to 30% too narrow, by our tests."], "values": {"refractive_index_at_long_wavelengths": 1.58, "electronic_permittivity": 2.48, "refractive_index_at_589_nm": 1.59, "refractive_index_at_589_nm_by_polarisation": {"along a": 1.59, "along b": 1.59, "along c": 1.58}, "birefringence_at_long_wavelengths": 0.007, "birefringence_at_589_nm": 0.007, "abbe_number": 71, "onset_of_direct_absorption_at_1_per_μm_eV": 7.8, "onset_above_band_gap_eV": 1.4, "onset_of_direct_absorption_at_10_per_μm_eV": 8.21, "direct_absorption_at_589_nm_per_μm": 0, "efficiency_of_an_ideal_solar_cell_0.5_μm_thick_by_direct_absorption_percent": 0.0}, "measured": ["Measured on CsAlSiO4 (phase not stated): refractive index 1.574 (at 589 nm).", "Measured on CsAlSiO4 (phase not stated): refractive index 1.574 (at 589 nm, optically isotropic)."], "structure": {"cell": {"a": 8.938, "b": 9.445, "c": 5.435}, "sites": [["Cs", "4a", 0.0007, 0.2017, 0], ["Al", "4a", 0.1833, 0.5842, -0.0087], ["Si", "4a", 0.19, 0.4154, 0.491], ["O", "4a", 0.0099, 0.4116, 0.4908], ["O", "4a", 0.2483, 1.0132, 0.7661], ["O", "4a", 0.2474, 0.7563, 0.9552], ["O", "4a", 0.2481, 0.9808, 0.2486]], "relaxed_in": "r²SCAN", "starting_structure": "a measured one from the Crystallography Open Database"}, "ground_state": {"method": "r²SCAN", "program": "dft", "energy_above_hull_meV_per_atom": 0, "magnetic_order": "none"}, "notes_on_the_results": {"notes": ["Every transition is moved up by 1.02 eV, which makes the least direct gap 6.40 eV, as in HSE06. That is also its band gap.", "The transition across r²SCAN's least direct gap, at Γ, is forbidden or nearly so: its Kane energy 2|p|²/m is under 0.01 eV. The first transition at that point whose mean Kane energy is 1 eV or more lies 1.41 eV higher.", "Direct absorption that is under 1 per μm, but can still matter in a thick piece, begins at the least direct gap of 6.40 eV.", "Some polarisation reaches 1 per μm at 7.46 eV, and at 7.87 eV all of them do, a spread of 0.41 eV. By axis, it is first reached at 7.86 eV along a, 7.87 eV along b and 7.46 eV along c.", "Up to 13 eV, the mean ε₂, smoothed, has a peak of 2.6 at 10.0 eV."]}, "run_times": {"this_property": ["HSE06 single point with band energies (28 atoms, 18 k-points, bands at 7 k-points): 71 s on 16 vCPUs (AMD EPYC).", "r²SCAN single point with independent-particle optics, 2 runs (28 atoms, 54 k-points): 55 s (1 k-point for the optics, 57 empty bands) and 16 min (94 empty bands) on 4 vCPUs (AMD EPYC).", "Together these used 88 vCPU-minutes."]}}